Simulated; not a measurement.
{"formula": "CaMgS2", "space_group": "Cmcm", "property": "band gap under pressure", "method": {"name": "r²SCAN, from cells of slightly less and more volume with the shape and atoms relaxed, at 0 K", "program": "dft", "known_error": "In our tests of r²SCAN on nine mostly stiff crystals without moments, the gap's dE/d ln V was on average 1.0 eV from the measured one and its dE/dP 7 meV per GPa, though a soft crystal's error per GPa can be many times that."}, "notes": ["The remaining notes are on the crystal's structure and ground state.", "The gap in r²SCAN is typically 20 to 30% too narrow, by our tests."], "caution": "Some of these results are doubtful; see the notes after them.", "values": {"gap_slope_with_pressure_meV_per_GPa": -40.1, "gap_slope_with_log_volume_eV": 2.33, "least_direct_gap_slope_with_log_volume_eV": 2.5, "hydrostatic_bulk_modulus_GPa": 58.0}, "structure": {"cell": {"a": 4.065, "b": 15.87, "c": 5.525}, "sites": [["Ca", "4c", 0, 0.1842, 0.25], ["Mg", "4c", 0, 0.42, 0.25], ["S", "4c", 0, 0.572, 0.25], ["S", "4c", 0, 0.8201, 0.25]], "relaxed_in": "r²SCAN", "starting_structure": "a calculated one from the Alexandria database"}, "ground_state": {"method": "r²SCAN", "program": "dft", "energy_above_hull_meV_per_atom": 96, "band_gap_eV": 3.38, "magnetic_order": "none"}, "notes_on_the_results": {"notes": ["With 2% less and more volume (steps of 0.02 in ln V), and the shape and atoms relaxed, the pressure changes by +1.21 and −1.11 GPa, which is a bulk modulus of 58.0 GPa. Each 1% of volume changes a by 0.43%, b by 0.24% and c by 0.33%.", "The r²SCAN gap changes by −47 meV when squeezed and by +46 meV when stretched, so dE/d ln V is 2.33 eV and dE/dP is −40.1 meV per GPa.", "The least direct gap changes by −51 meV when squeezed and by +49 meV when stretched, so its dE/d ln V is 2.50 eV and its dE/dP is −43.1 meV per GPa.", "In this method a strain lowers the structure's energy, so it is mechanically unstable, and these results are for it with its symmetry kept.", "The remaining notes are on the crystal's structure and ground state.", "Another structure of this formula, one from the Materials Project in space group R-3m, lies 67 meV per atom below the crystal."]}, "run_times": {"this_property": ["r²SCAN relaxation in a fixed cell, 6 runs (8 atoms, 216 k-points): from 6 s (1 step) to 12 s (4 steps) on 16 vCPUs (Intel Xeon), summing to 52 s.", "r²SCAN single point with band energies, 3 runs (8 atoms, bands at 50 k-points): from 10 s (60 k-points) to 10 s (48 k-points) on 4 vCPUs (Intel Xeon), summing to 30 s.", "Together these used 16 vCPU-minutes."]}}